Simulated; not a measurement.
{"formula": "Nb3W4Mo4", "space_group": "C2/m", "property": "plasma frequency and Fermi velocity", "method": {"name": "r²SCAN", "program": "The DFT code and BoltzTraP2 26.3.1", "known_error": "In our tests on 28 metals, its plasma frequencies missed the measured ones by 13% in the median and were mostly too high, most of all in the magnets Fe and FeSn, at 1.7 and 2.6 times the measured."}, "notes": ["BoltzTraP2 interpolated the bands from 6656 irreducible k-points. The sums over the Fermi surface are at 300 K, without spin–orbit coupling. The plasma frequency is Drude's, unscreened. All electrons are taken to have one mean free path λ, which isn't calculated. Correlations that make electrons heavier are left out."], "values": {"plasma_frequency_eV": 6.87, "rms_fermi_velocity_1e5_m_per_s": 8.27, "resistivity_times_mean_free_path_1e-16_ohm_m2": 9.07, "lowest_plasma_frequency_eV": 6.62, "highest_plasma_frequency_eV": 7.26, "resistivity_times_mean_free_path_along_best_axis_1e-16_ohm_m2": 8.0, "resistivity_times_mean_free_path_along_worst_axis_1e-16_ohm_m2": 9.96}, "structure": {"cell": {"a": 28.767, "b": 4.507, "c": 2.768, "beta": 93.77}, "sites": [["Nb", "2a", 0, 0, 0], ["Nb", "4i", 0.3628, 0, 0.905], ["W", "4i", 0.0912, 0, 0.7182], ["W", "4i", 0.272, 0, 0.1868], ["Mo", "4i", 0.1828, 0, 0.4535], ["Mo", "4i", 0.4542, 0, 0.6329]], "relaxed_in": "r²SCAN", "starting_structure": "a calculated one from the Alexandria database"}, "ground_state": {"method": "r²SCAN", "program": "dft", "energy_above_hull_meV_per_atom": 34, "magnetic_order": "none"}, "notes_on_the_results": {"notes": ["The plasma frequency is 7.26 eV at 8° from c, 6.71 along b and 6.62 at 8° from the normal to the bc plane, with a root mean square of 6.87. On their own k-mesh, these sums have 0.43 states per eV and atom at the Fermi level.", "The resistivity times λ is 8.00 × 10⁻¹⁶ Ω m² at 5° from c, 9.49 along b and 9.96 at 5° from the normal to the bc plane, with a harmonic mean of 9.07."]}, "run_times": {"this_property": ["r²SCAN single point with band energies, 16 runs (11 atoms, 240 k-points): from 13 s (bands at 127 k-points) to 37 s (bands at 1,109 k-points) on 16 vCPUs (AMD EPYC), summing to 7.5 min.", "BoltzTraP2, band interpolation and Boltzmann transport, 4 runs (11 atoms): from 13 s (9 bands, 127 irreducible k-points) to 56 s (10 bands, 2,398 irreducible k-points) on 4 vCPUs (AMD EPYC), summing to 1.8 min.", "BoltzTraP2, band interpolation and Boltzmann transport (11 atoms, 10 bands, 6,656 irreducible k-points): 2.5 min on 32 vCPUs (AMD EPYC).", "Together these used 3.4 vCPU-hours."]}}